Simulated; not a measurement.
{"formula": "Ca2Hf3O8", "space_group": "C2/m", "property": "Seebeck coefficient against doping and temperature", "of": {"carriers": "electrons"}, "method": {"name": "Boltzmann equation at a constant relaxation time, on r²SCAN's bands with spin–orbit coupling", "program": "The DFT code and BoltzTraP2 26.3.1"}, "notes": ["BoltzTraP2 interpolated the bands from 353 k-points that symmetry leaves distinct, and misses further points near the edges by about 1 meV.", "Each mass is that of one parabolic band with as many electrons and the same conductivity or Seebeck coefficient.", "The values without an axis are for grains of all orientations side by side. In so low a symmetry the axes are the conductivity's principal ones, which are found anew at each doping and temperature.", "While one sign of carrier conducts, the coefficient depends on how the relaxation time changes with energy, and not on its length. The second set of values has scattering in proportion to the density of states, which in doped crystals missed measurements by more, nearly always falling short, and sometimes had the wrong sign.", "Doping only moves the Fermi level in the static crystal's bands, which is crude at 10²¹ per cm³. Phonon drag and polarons are left out, and whether the crystal can be so doped or so heated isn't calculated.", "The remaining notes are on the crystal's structure and ground state.", "The gap in r²SCAN is typically 20 to 30% too narrow, by our tests."], "caution": "Some of these results are doubtful; see the notes after them.", "values": {"net_doping_per_cm3": [1e+18, 1e+19, 1e+20, 1e+21], "seebeck_coefficient_microvolt_per_K": {"300 K": [-510, -314, -138, -53], "600 K": [-612, -414, -226, -99], "900 K": [-682, -484, -292, -137]}, "seebeck_coefficient_with_scattering_by_density_of_states_microvolt_per_K": {"300 K": [-455, -261, -95, 3], "600 K": [-544, -347, -159, -24], "900 K": [-599, -401, -208, -55]}, "seebeck_coefficient_by_axis_microvolt_per_K": {"best conducting": {"300 K": [-511, -315, -139, -40], "600 K": [-608, -410, -220, -78], "900 K": [-667, -469, -276, -165]}, "second": {"300 K": [-512, -316, -140, -71], "600 K": [-625, -428, -242, -125], "900 K": [-709, -511, -320, -114]}, "third": {"300 K": [-501, -305, -126, -43], "600 K": [-592, -394, -205, -82], "900 K": [-656, -458, -266, -112]}}, "conductivity_over_relaxation_time_1e18_per_ohm_m_s": {"300 K": [0.027, 0.27, 2.7, 21], "600 K": [0.025, 0.25, 2.5, 21], "900 K": [0.023, 0.23, 2.2, 19]}, "conductivity_over_relaxation_time_by_axis_1e18_per_ohm_m_s": {"best conducting": {"300 K": [0.043, 0.43, 4.2, 32], "600 K": [0.04, 0.4, 3.9, 29], "900 K": [0.034, 0.34, 3.3, 27]}, "second": {"300 K": [0.027, 0.27, 2.7, 26], "600 K": [0.026, 0.26, 2.6, 27], "900 K": [0.026, 0.26, 2.6, 26]}, "third": {"300 K": [0.012, 0.12, 1.1, 6.1], "600 K": [0.0099, 0.098, 0.92, 5.9], "900 K": [0.008, 0.08, 0.76, 5.5]}}, "fermi_level_above_the_conduction_band_bottom_eV": {"300 K": [-0.09, -0.03, 0.06, 0.26], "600 K": [-0.23, -0.11, 0.02, 0.24], "900 K": [-0.41, -0.23, -0.04, 0.21]}, "conductivity_mass_in_electron_masses": {"300 K": [1.0, 1.0, 1.1, 1.3], "600 K": [1.1, 1.1, 1.1, 1.4], "900 K": [1.2, 1.2, 1.3, 1.5]}, "seebeck_mass_in_electron_masses": {"300 K": [1.1, 1.1, 1.2, 1.8], "600 K": [1.2, 1.3, 1.3, 1.8], "900 K": [1.4, 1.4, 1.5, 1.8]}, "highest_power_factor_over_relaxation_time_1e10_W_per_m_K2_s": {"300 K": 5.9, "600 K": 20, "900 K": 36}, "doping_at_that_power_factor_per_cm3": {"300 K": 1e+21, "600 K": 1e+21, "900 K": 1e+21}, "seebeck_coefficient_at_that_power_factor_microvolt_per_K": {"300 K": -53, "600 K": -99, "900 K": -137}, "with_a_coefficient_of_at_least_100_microvolt_per_K": {"highest_power_factor_over_relaxation_time_1e10_W_per_m_K2_s": {"300 K": 5.1, "600 K": 20}, "doping_at_that_power_factor_per_cm3": {"300 K": 1e+20, "600 K": 9e+20}, "seebeck_coefficient_at_that_power_factor_microvolt_per_K": {"300 K": -128, "600 K": -101}}, "gap_of_these_bands_eV": 4.72}, "structure": {"cell": {"a": 11.298, "b": 6.449, "c": 5.379, "beta": 110.98}, "sites": [["Ca", "4i", 0.2796, 0, 0.8479], ["Hf", "2a", 0, 0, 0], ["Hf", "4h", 0, 0.2639, 0.5], ["O", "4i", 0.1012, 0, 0.4127], ["O", "4i", 0.396, 0, 0.5654], ["O", "8j", 0.1099, 0.2192, 0.8969]], "relaxed_in": "r²SCAN", "starting_structure": "a calculated one, made by putting other elements into a structure from the Materials Project or the Crystallography Open Database and relaxing it with the learned potential PET-OMat"}, "ground_state": {"method": "r²SCAN", "program": "dft", "energy_above_hull_meV_per_atom": 62, "magnetic_order": "none"}, "notes_on_the_results": {"notes": ["The bands have a gap of 4.72 eV, against a gap of 4.73 eV without spin–orbit coupling.", "Within 0.3 eV of their bottom, the conduction bands have minima at the zone-boundary point k = (0, 0, 0.5) (one valley) and at Γ (one valley, 0.25 eV higher). Here k is in the reciprocal axes of the conventional cell. Valleys with a barrier of under 15 meV between them count as one.", "The highest power factor is sought among the dopings of 10¹⁷ to 10²¹ per cm³ that give the coefficient the carriers' own sign, and leave the Fermi level within 0.5 eV of the gap. At 300, 600 and 900 K it is still rising at one of those limits. At 300 and 600 K its coefficient is under 100 μV/K in size, so the carriers' own conduction of heat would leave a poor thermoelectric.", "The remaining notes are on the crystal's structure and ground state.", "Learned potentials relaxed some other structures of this formula and put them higher, and DFT didn't calculate them, so one may still be lower."], "on_the_method": {"known_error": "In our only tests with gaps over 1 eV in r²SCAN, on three oxides and TiCoSb, whose gaps reach 2.2 eV, it fell short of all 14 measured coefficients, typically by a third."}}, "run_times": {"this_property": ["r²SCAN+SOC single point with band energies, 4 runs (13 atoms, 60 k-points): from 19 s (bands at 26 k-points) to 41 s (bands at 150 k-points) on 16 vCPUs (AMD EPYC), summing to 2.0 min.", "BoltzTraP2, band interpolation and Boltzmann transport (13 atoms, 13 bands, 353 irreducible k-points): 11 s on 4 vCPUs (AMD EPYC).", "BoltzTraP2, band interpolation and search for valleys (13 atoms, 13 bands, 353 irreducible k-points): 5 s on 4 vCPUs (AMD EPYC).", "Together these used 34 vCPU-minutes."]}}